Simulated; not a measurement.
{"formula": "SiAsSe", "space_group": "Pnna", "property": "relaxed structure and formation energy", "method": {"name": "r²SCAN+rVV10", "program": "dft", "known_error": "On layered crystals in our tests, it missed measured formation enthalpies by 0.08 eV per atom and volumes by 1.9% on average. Its competing phases and elements may have used one too. Put on one zero, their energies agreed within 0.13 meV per atom in nine of ten, but about one magnetic run in fifty ended in another state."}, "notes": ["A learned potential took the relaxation's first steps, and DFT finished it. No distortion of lower symmetry was looked for, except any that an order of spins or orbitals brings, so the crystal may be unstable against one.", "The hull is built from a list of measured and predicted phases of these elements, in the same method. Most of those were relaxed by a learned potential and then loosely by DFT, which in a few left the potential's cell as it was.", "A label such as Si1 counts that element's sites, in the structure's order.", "The formation energy is relative to diamond Si, grey As and trigonal Se.", "Our list of phases has no other structure of this formula, so none was compared.", "The gap in r²SCAN+rVV10 is typically 20 to 30% too narrow, by our tests."], "values": {"formation_energy_eV_per_atom": -0.312, "energy_above_hull_meV_per_atom": 0, "cohesive_energy_eV_per_atom": 3.84, "band_gap_eV": 2.29, "gap_is_direct": false, "least_direct_gap_eV": 2.43, "density_g_per_cm3": 4.1, "volume_Å3_per_atom": 24.56, "magnetic_order": "none", "dimensions_of_bonding": 2, "is_polar": false, "nearest_neighbours_Å": {"Si–Se": 2.28, "Si–As": 2.38}, "neighbours": {"Si1": "2 Se at 2.28 Å and 2 As at 2.40 Å [SiSe₂As₂ tetrahedron, angles 99 to 116°]", "Si2": "2 Se at 2.30 Å and 2 As at 2.38 Å [SiSe₂As₂ tetrahedron, angles 98 to 124°]", "As": "2 Si at 2.38 and 2.40 Å and 1 As at 2.48 Å", "Se": "2 Si at 2.28 and 2.30 Å (94° apart)"}, "shortest_distances_of_other_pairs_Å": {"Si–Si": 3.34}, "lowest_mixture_of_other_formulas": [{"formula": "SiAs2", "space_group": "Pbam", "share_of_atoms": 0.5, "formation_energy_eV_per_atom": -0.104, "structure_is_from": "the Materials Project"}, {"formula": "SiSe2", "space_group": "P2_1/c", "share_of_atoms": 0.5, "formation_energy_eV_per_atom": -0.504, "structure_is_by_analogy": true}], "energy_above_that_mixture_meV_per_atom": -8}, "structure": {"cell": {"a": 4.948, "b": 9.898, "c": 12.035}, "sites": [["Si", "4c", 0.25, 0, 0.2348], ["Si", "4d", 0.702, 0.25, 0.25], ["As", "8e", 0.0729, 0.5889, 0.8642], ["Se", "8e", 0.0638, 0.6531, 0.3846]], "relaxed_in": "r²SCAN+rVV10", "before_relaxation": {"source": "a guess, made by putting other elements into another crystal's structure, and relaxing or resizing it with learned potentials", "space_group": "Pnna", "cell": {"a": 4.933, "b": 9.954, "c": 13.224}, "sites": [["Si", "4c", 0.25, 0, 0.2358], ["Si", "4d", 0.6964, 0.25, 0.25], ["As", "8e", 0.074, 0.5897, 0.8538], ["Se", "8e", 0.0678, 0.6531, 0.3733]]}}, "notes_on_the_results": {"notes": ["Through its 2 As and 2 Se, each Si shares corners with 4 Si (Si–Se/As–Si 94 to 101°).", "The strongest bonds, judged by their lengths, form layers, and the shortest contact between those is Se–Se at 3.72 Å.", "The SiSe₂ in the mixture lies 15 meV per atom below a measured form, which is in space group Ibam (COD 2107125).", "No moments survive from a start with parallel spins.", "The band gap is indirect, from the zone-boundary point k = (0.5, 0.5, 0.5) to a point near k = (0.16, 0.19, 0). The least direct gap lies at a point near k = (0.17, 0, 0). Here k is in the reciprocal axes of the conventional cell."]}, "run_times": {"relaxation_and_ground_state": ["The learned potential PET-MAD, first guess at the structure, which DFT may not use (24 atoms): 14 s on 4 vCPUs (AMD EPYC).", "r²SCAN+rVV10 single point (24 atoms, 16 k-points, spin-polarised): 24 s on 4 vCPUs (AMD EPYC).", "r²SCAN+rVV10 relaxation, 2 runs (24 atoms): 14 s (72 k-points, 2 steps) and 17 s (16 k-points, 7 steps) on 16 vCPUs (AMD EPYC).", "r²SCAN+rVV10 single point with band energies, 6 runs (24 atoms, 16 k-points): from 9 s (bands at 10 k-points) to 27 s (bands at 60 k-points) on 16 vCPUs (AMD EPYC), summing to 83 s.", "Together these used 33 vCPU-minutes."]}}